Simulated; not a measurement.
{"material": "amorphous SiO₂/largely crystalline HfO₂ with an oxide layer of 50% B and 50% Mg", "family": "dipole layers between amorphous silica and largely crystalline hafnia", "design": {"dopant": "Mg", "codopant": "B", "share": 50}, "added_cations_1e14_per_cm2": {"B": 3.63, "Mg": 3.63}, "method": "Learned potentials made this structure. NEP89 quenched the two films, and PET-MAD relaxed them, and then, with every mass set to 25 u, melted the middle of the stack at 5000 K, held it at 3200 K for 4.5 ps, cooled it to 1400 K in 9 ps and then to 100 K, and relaxed it. r²SCAN at 500 eV (PAW, Γ point, dipole correction) then relaxed it for up to 12 steps, towards 0.12 eV/Å. Atoms tagged 0 stayed where the potentials put them, and those tagged 2 moved as one body. The undoped stacks' and crystalline oxides' values were calculated beforehand in the DFT code, with the same PAW files. A threshold shift is the vacuum step of a blank, which is the same stack with a layer of HfO₂, less this stack's.", "check_against_measurements": "This method missed its check: for six elements, differences between mean shifts were 0.32 V off, where 0.25 was allowed and predicting no change gives 0.44. That supports a large change's direction, and not its size. The other quantities are unchecked.", "limits": "There is no silicon channel, gate metal or fixed charge, and the layer was put at the interface by hand. The potentials have no explicit long-range electrostatics. PET-MAD's energies favour large dipoles more than r²SCAN's do, so it probably exaggerates differences between layers. The slab's free faces can set its gap. The melt's height is fixed by an assumed volume for each oxide, which the added thickness mostly repeats.", "note": "This is one small glass. Its step scatters from glass to glass by 0.6 to 1.2 V, depending on the layer, so only the mean of many is a prediction. A state's shares are as the DFT code divides it among the atoms, and another division would give other shares.", "zero_of_the_shifts": "The blank only adds HfO₂ to HfO₂, which should shift nothing, yet its vacuum step lies 0.26 ± 0.05 V from that of the stack with no layer, for an unknown cause. So the zero of these shifts is unsure by about that much, and those from the blank were mostly more negative than the measured ones. This layer's mean shift is negative from the blank and positive from the stack with no layer, so the calculation doesn't show which way it moves a threshold.", "threshold_shift_of_all_cells_V": {"mean": -0.23, "standard_error": 0.079, "cells": 127, "mean_from_the_stack_with_no_layer": 0.039}, "r2SCAN": {"vacuum_step_hafnia_less_silica_eV": -1.257, "slab_gap_eV": 4.35, "highest_filled_state_shares": {"Si": 0.0, "O": 0.95, "Hf": 0.04, "Mg": 0.0, "B": 0.01}, "lowest_empty_state_shares": {"Si": 0.0, "O": 0.4, "Hf": 0.6, "Mg": 0.0, "B": 0.0}, "threshold_shift_V": -0.885, "largest_force_left_eV_per_angstrom": 0.812, "dopants": {"B": {"effective_coordination_number": 2.95, "oxygen_bond_angstrom": 1.37, "share_of_its_oxygens_on_Si": 0.42, "share_of_its_oxygens_on_Hf": 0.5}, "Mg": {"effective_coordination_number": 4.22, "oxygen_bond_angstrom": 2.046, "share_of_its_oxygens_on_Si": 0.38, "share_of_its_oxygens_on_Hf": 0.62}}, "Si_O_Si_bridges": 43, "oxygens_on_one_Si": 10, "O_O_bonds": 0}, "structure_from_the_learned_potentials": {"cell_angstrom": [10.5, 10.5, 28.0], "elements": "Si Si O O O Si O Si Si O O Si O O Si O O O O O O Si O O Si Si Si Si O O O Si O O O O Si O Si O O O O O Si O O O Si O O Si O Si O O Si O O O Si O Si O O O O O Si O Si O Hf O Hf O O O O O O O O O Hf Hf Hf Hf O O O O O O O Hf Hf Hf O O O O O Hf Hf O O O O Hf O Hf O O O Hf O Hf Hf O Hf O O Hf O O O O Hf Hf Hf O Hf O O O O O Hf O Hf O O O Mg O B O O Mg O Mg B O B Mg O O O B O O", "tags": "110100111011100001001011010000100110001000000011011111000101111100111011111111111121212121222112112221222221222212122122121212212121112121111222111111111111111111", "positions_angstrom": [[10.02, 3.976, 11.959], [5.78, 7.571, 9.375], [6.332, 1.3, 5.025], [0.675, 5.093, 11.75], [5.314, 8.679, 8.232], [4.929, 1.329, 5.878], [3.391, 4.95, 11.75], [7.497, 3.73, 10.36], [2.35, 10.452, 13.446], [9.841, 3.925, 6.752], [5.988, 4.314, 10.802], [7.774, 1.097, 11.996], [0.008, 2.585, 11.281], [1.359, 10.039, 5.271], [8.41, 9.022, 7.219], [3.289, 8.158, 5.452], [5.456, 6.79, 6.248], [8.618, 4.446, 11.292], [3.045, 9.826, 7.464], [9.927, 9.384, 6.79], [4.449, 6.629, 9.838], [8.284, 3.799, 7.213], [2.041, 1.282, 10.31], [7.001, 3.395, 14.467], [10.483, 0.13, 5.916], [0.59, 8.374, 12.037], [7.74, 1.018, 5.799], [6.879, 6.454, 6.942], [4.402, 2.863, 5.958], [0.426, 1.409, 6.786], [10.16, 0.539, 9.509], [3.821, 6.833, 6.231], [3.861, 0.31, 5.188], [4.209, 2.427, 11.175], [6.498, 0.491, 12.838], [8.003, 7.577, 6.614], [0.567, 2.962, 7.178], [3.082, 6.84, 7.709], [0.558, 1.818, 9.966], [7.867, 2.301, 6.786], [8.279, 9.181, 8.811], [9.19, 0.723, 5.045], [6.716, 6.516, 8.562], [3.444, 5.372, 5.604], [4.472, 10.071, 8.238], [1.948, 3.514, 6.604], [8.05, 8.947, 13.615], [4.272, 0.084, 9.768], [2.856, 9.693, 5.834], [10.129, 7.839, 13.246], [7.397, 2.163, 10.805], [3.433, 5.812, 8.853], [6.183, 8.167, 10.761], [6.682, 9.782, 13.899], [8.104, 3.951, 8.805], [0.556, 2.949, 8.796], [3.469, 4.04, 6.554], [1.12, 9.814, 12.575], [7.447, 10.14, 6.581], [9.971, 4.052, 13.565], [4.687, 3.871, 11.727], [3.496, 0.078, 12.258], [2.028, 5.737, 11.256], [1.894, 7.325, 11.755], [3.98, 4.497, 8.059], [5.157, 0.792, 7.412], [2.07, 5.571, 9.658], [8.377, 10.315, 11.219], [3.517, 0.986, 10.89], [7.414, 4.981, 6.518], [9.268, 9.761, 10.02], [10.277, 8.612, 10.64], [7.612, 6.729, 18.867], [0.452, 7.37, 17.103], [7.711, 1.427, 18.715], [3.66, 5.021, 17.904], [9.342, 0.111, 18.52], [8.182, 2.415, 17.021], [8.719, 1.687, 13.135], [4.562, 6.666, 13.564], [6.118, 5.578, 18.379], [9.231, 2.648, 19.409], [2.435, 9.538, 22.967], [5.873, 7.965, 19.264], [2.433, 2.854, 21.441], [8.865, 2.807, 14.81], [5.932, 8.103, 21.447], [9.686, 8.992, 17.302], [4.183, 6.7, 20.961], [6.02, 0.138, 18.228], [9.434, 9.534, 22.972], [7.682, 9.222, 21.154], [2.432, 1.478, 22.914], [9.515, 7.926, 19.278], [2.216, 1.472, 14.013], [4.185, 0.189, 22.539], [2.176, 8.228, 16.202], [9.737, 3.718, 17.763], [2.433, 6.729, 22.916], [0.683, 9.222, 21.151], [0.686, 6.701, 20.96], [2.124, 6.428, 15.264], [0.683, 3.972, 21.148], [5.933, 2.855, 21.441], [7.684, 0.188, 22.54], [2.431, 4.287, 22.968], [7.681, 6.702, 20.961], [0.745, 2.255, 17.575], [4.182, 1.451, 20.957], [7.684, 5.438, 22.54], [0.686, 1.45, 20.956], [9.433, 2.854, 21.441], [9.139, 5.413, 18.741], [5.934, 4.283, 22.97], [5.461, 8.749, 13.52], [4.183, 5.438, 22.542], [7.684, 1.45, 20.957], [5.944, 8.941, 16.968], [0.684, 5.438, 22.539], [9.434, 6.725, 22.914], [0.983, 0.759, 18.824], [4.184, 3.972, 21.153], [2.365, 7.377, 19.287], [9.433, 8.104, 21.445], [3.942, 8.161, 17.267], [4.186, 9.224, 21.15], [9.433, 1.474, 22.91], [1.05, 9.805, 17.287], [2.434, 8.105, 21.444], [4.327, 1.221, 18.875], [0.684, 0.189, 22.537], [7.732, 8.118, 17.347], [4.237, 6.711, 18.78], [1.936, 3.492, 15.325], [5.933, 9.532, 22.975], [2.652, 9.415, 14.669], [9.434, 4.285, 22.968], [2.551, 2.563, 19.329], [2.478, 3.456, 17.442], [6.006, 2.608, 19.251], [0.538, 6.498, 18.895], [5.934, 1.472, 22.908], [7.684, 3.972, 21.151], [5.93, 6.724, 22.916], [4.741, 7.762, 11.922], [1.016, 4.763, 18.074], [9.289, 8.616, 14.076], [5.706, 7.499, 15.535], [5.121, 4.345, 15.584], [5.455, 3.948, 17.505], [9.541, 4.454, 15.949], [0.582, 5.129, 14.956], [5.752, 3.836, 14.495], [4.94, 3.846, 13.328], [5.252, 7.576, 14.286], [3.672, 5.288, 14.632], [0.151, 1.868, 15.099], [4.142, 2.326, 17.246], [2.795, 10.496, 19.002], [1.393, 2.249, 14.817], [9.693, 8.985, 15.309], [6.5, 10.143, 15.472]]}, "structure_after_r2SCAN": {"cell_angstrom": [10.5, 10.5, 28.0], "elements": "Si Si O O O Si O Si Si O O Si O O Si O O O O O O Si O O Si Si Si Si O O O Si O O O O Si O Si O O O O O Si O O O Si O O Si O Si O O Si O O O Si O Si O O O O O Si O Si O Hf O Hf O O O O O O O O O Hf Hf Hf Hf O O O O O O O Hf Hf Hf O O O O O Hf Hf O O O O Hf O Hf O O O Hf O Hf Hf O Hf O O Hf O O O O Hf Hf Hf O Hf O O O O O Hf O Hf O O O Mg O B O O Mg O Mg B O B Mg O O O B O O", "tags": "110100111011100001001011010000100110001000000011011111000101111100111011111111111121212121222112112221222221222212122122121212212121112121111222111111111111111111", "positions_angstrom": [[9.866, 3.898, 11.935], [5.782, 7.575, 9.375], [6.332, 1.3, 5.025], [0.565, 4.953, 11.607], [5.314, 8.679, 8.232], [4.929, 1.329, 5.878], [3.283, 4.718, 11.869], [7.394, 3.664, 10.275], [2.337, 10.139, 13.396], [9.841, 3.925, 6.752], [5.855, 4.238, 10.622], [7.644, 1.095, 11.867], [-0.13, 2.498, 11.256], [1.359, 10.039, 5.271], [8.41, 9.022, 7.219], [3.289, 8.158, 5.452], [5.456, 6.79, 6.248], [8.455, 4.361, 11.279], [3.045, 9.826, 7.464], [9.927, 9.384, 6.79], [4.438, 6.634, 9.847], [8.284, 3.799, 7.213], [1.978, 1.249, 10.362], [6.667, 3.149, 15.075], [10.483, 0.13, 5.916], [0.558, 8.168, 11.91], [7.74, 1.018, 5.799], [6.879, 6.454, 6.942], [4.402, 2.863, 5.958], [0.426, 1.409, 6.786], [10.181, 0.505, 9.422], [3.821, 6.833, 6.231], [3.861, 0.31, 5.188], [4.177, 2.271, 11.212], [6.492, 0.336, 12.762], [8.003, 7.577, 6.614], [0.567, 2.962, 7.178], [3.082, 6.84, 7.709], [0.513, 1.797, 9.95], [7.867, 2.301, 6.786], [8.279, 9.181, 8.811], [9.19, 0.723, 5.045], [6.716, 6.516, 8.562], [3.444, 5.372, 5.604], [4.472, 10.071, 8.238], [1.948, 3.514, 6.604], [8.143, 8.819, 13.337], [4.227, 0.036, 9.757], [2.856, 9.693, 5.834], [10.089, 7.515, 13.026], [7.216, 2.073, 10.614], [3.456, 5.81, 8.846], [6.16, 8.194, 10.752], [6.772, 9.576, 13.756], [8.104, 3.951, 8.805], [0.556, 2.949, 8.796], [3.469, 4.04, 6.554], [1.074, 9.558, 12.553], [7.447, 10.14, 6.581], [9.824, 4.074, 13.53], [4.68, 3.728, 11.646], [3.449, -0.154, 12.176], [1.962, 5.554, 11.226], [1.883, 7.161, 11.638], [3.98, 4.497, 8.059], [5.157, 0.792, 7.412], [2.138, 5.4, 9.646], [8.468, 10.388, 11.196], [3.444, 0.868, 10.892], [7.414, 4.981, 6.518], [9.291, 9.755, 9.984], [10.268, 8.553, 10.536], [8.062, 5.981, 18.472], [0.754, 6.771, 16.725], [8.086, 0.799, 18.389], [4.096, 4.25, 17.923], [9.707, -0.479, 18.188], [8.463, 1.946, 16.768], [8.366, 1.994, 12.957], [4.725, 6.462, 13.251], [6.564, 4.941, 17.827], [9.748, 1.965, 19.021], [2.86, 8.856, 22.585], [6.319, 7.24, 18.91], [2.858, 2.172, 21.059], [8.718, 2.774, 14.754], [6.358, 7.421, 21.065], [9.994, 8.403, 17.033], [4.608, 6.017, 20.579], [6.443, -0.521, 18.007], [9.86, 8.852, 22.59], [8.108, 8.539, 20.772], [2.858, 0.796, 22.532], [9.915, 7.272, 18.92], [2.089, 1.101, 14.016], [4.61, -0.494, 22.156], [2.53, 7.764, 15.974], [10.211, 3.076, 17.427], [2.859, 6.046, 22.534], [1.109, 8.539, 20.769], [1.111, 6.018, 20.578], [2.243, 6.162, 14.814], [1.108, 3.289, 20.766], [6.358, 2.172, 21.059], [8.11, -0.495, 22.158], [2.856, 3.604, 22.586], [8.107, 6.019, 20.578], [1.258, 1.653, 17.089], [4.607, 0.768, 20.575], [8.109, 4.756, 22.158], [1.111, 0.767, 20.574], [9.859, 2.172, 21.059], [9.656, 4.703, 18.593], [6.36, 3.6, 22.588], [5.54, 8.562, 13.415], [4.608, 4.756, 22.16], [8.11, 0.768, 20.575], [6.344, 8.297, 16.695], [1.109, 4.755, 22.157], [9.859, 6.042, 22.532], [1.434, 0.229, 18.44], [4.609, 3.29, 20.771], [2.777, 6.763, 18.866], [9.859, 7.422, 21.063], [4.384, 7.478, 16.87], [4.612, 8.542, 20.768], [9.859, 0.792, 22.528], [1.372, 9.208, 16.966], [2.86, 7.422, 21.062], [4.708, 0.6, 18.487], [1.11, -0.494, 22.155], [8.123, 7.441, 17.026], [4.657, 6.026, 18.432], [1.82, 3.232, 15.014], [6.358, 8.85, 22.593], [2.831, 9.05, 14.476], [9.859, 3.602, 22.586], [2.929, 1.891, 18.915], [2.984, 2.945, 16.902], [6.396, 1.981, 18.896], [0.949, 5.863, 18.522], [6.36, 0.79, 22.526], [8.109, 3.29, 20.769], [6.356, 6.041, 22.534], [4.602, 7.876, 11.826], [1.457, 4.209, 17.555], [9.301, 8.336, 13.857], [6.24, 7.046, 15.077], [4.45, 3.89, 15.402], [5.933, 3.238, 17.096], [9.535, 4.24, 15.948], [0.602, 4.995, 14.966], [5.473, 3.512, 14.557], [5.213, 3.655, 13.169], [5.537, 7.265, 13.974], [3.602, 5.083, 14.036], [-0.059, 1.737, 14.839], [4.551, 1.662, 16.827], [3.207, 9.842, 18.558], [1.24, 2.017, 14.628], [9.731, 8.63, 15.093], [6.698, 9.771, 15.357]]}, "run_times": ["melt and quench of 2 cells with the learned potential PET-MAD, 64 runs (162 atoms): 2,674 to 4,575 s each on 4 vCPUs (AMD EPYC, Intel Xeon).", "r²SCAN relaxation, 128 runs (162 atoms): 99 to 1,332 s each on 16 vCPUs (AMD EPYC, Intel Xeon).", "HSE06 single point, 4 runs (162 atoms): 365 to 832 s each on 16 vCPUs (AMD EPYC, Intel Xeon)."]}